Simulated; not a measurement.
{"fragment": "Ni(CO)4", "formula": "NiC4O4", "covered_by": "C2H5*, 4 in the cell, or 4.3 a nm²", "face": "NiAl(110)", "about": "Part of a network of reactions for the thermal atomic layer deposition of NiAl on itself. The slab was cut from the crystal at rev-vdW-DF2's lattice (a = 2.881 Å), and is 6.2 Å thick, with its lowest 50% of atoms held and Al and Ni outermost. In rev-vdW-DF2 it had the lowest surface energy of 8 endings of 5 low-index faces that aren't polar, each in its smallest cell, at chemical potentials midway between those of the film's equilibria with its two neighbouring solids. In rev-vdW-DF2's tests of this slab with Cl, CO and an adatom, a finer k-mesh than the energies' moved an energy of adsorption by up to 0.02 eV (1.2%), a wider cell (where the site was the same) by 0.01 eV (1.1%), and more held layers by 0.04 eV (2.9%), where the percentages are of those energies' mean size.", "method": "Plane-wave PAW DFT in our DFT code. rev-vdW-DF2 made the structures and vibrations, from starts that learned potentials proposed, and r²SCAN+rVV10, optB88-vdW and RPBE are single points on those structures. optB88-vdW is close kin to rev-vdW-DF2, so their agreement shows little. RPBE has no dispersion, so it binds large fragments too weakly, to the slab and to each other. A star marks what is adsorbed. Energies are electronic, with no zero-point energy unless they say so. PET-MAD ran with D3 dispersion. The slab is Al32Ni32, with its lowest 32 atoms held, in a cell of 0.94 nm² by 27.5 Å, with a dipole correction. Its k-mesh is 2×2 shifted for structures and 3×3 for energies, which are extrapolated from a Gaussian smearing of 0.2 eV. Each energy had a search for lower electronic states. rev-vdW-DF2's also tested for a magnet, and the other methods have spin only where it found one. In a bond or a structure the slab's atoms are marked (s) and the layer's (l), and z is from the slab's highest atom under the layer alone. Atoms count as bonded within 1.22 times the sum of their covalent radii plus 0.1 Å, and hollows of different stacking aren't told apart. Wavenumbers are with the slab held still, so by the reduced mass the stretch of a bond to one of its atoms is too low, by up to about half where that atom is much the lighter. The layer is held still too, so the stretch of a heavy atom's bond to one of its light atoms can be several times too low. The layer's copies are spectators, and whatever the equation names is added to them. Every structure has that same count, which stay whole on the slab but are arranged anew, and its energy is taken against the layer alone, as its own search arranged it, which needn't be the lowest way. What is added can squeeze the spectators into the rest of a small cell, which can cost more than on a wide face at this coverage. Only a metal atom that is added, bare or in a complex, may bond to spectators, and not if one of its ligands is their like. Any other bond to one counts as another species, and so as another step. Whether such a layer would form, or last at a process's temperature, isn't tested here.", "the_layer_alone_in_rev-vdW-DF2": {"copies_by_their_bonds": {"C to 1 Al": 4}}, "known_errors": ["Against 9 binding energies of H, O and small molecules on Ru, Rh and Ir, derived from measurements, the mean absolute error was 0.33 eV (29% of the mean size) in rev-vdW-DF2, 0.49 (43%) in r²SCAN+rVV10, 0.33 (29%) in optB88-vdW and 0.29 (25%) in RPBE. In rev-vdW-DF2, all of them were too strong. RPBE's error is mostly that of NH₃ and two alkanes, which it binds too weakly or not at all. In rev-vdW-DF2, 7 differences between them of over 0.2 eV (0.61 on average) were 25% off, and 100% had the right sign. So rev-vdW-DF2 missed our pass mark (0.2 eV and 25%, with differences under 50% off and 85% right in sign). Trends between faces are barely tested. No measured case had a halogen, a precursor or a large ligand, or was on Mo or a compound.", "In all 26 whole reactions that were checked against tabulated enthalpies (of metal halides, carbonyls and RuO₄), all four methods put the way from the gaseous precursor to the film too far uphill, by a mean 1.6 to 1.9 eV a molecule (47% to 57% of the mean size). Their spread doesn't show this error, and how it's shared among the steps is unknown.", "That check is of clean faces. Among spectators only two values were checked, water's binding among O on Ru and CO's barrier to burning among O on Rh (with 0.44 of a layer, against the measured 0.5), and the mean absolute error was 0.18 eV (20% of the mean size) in rev-vdW-DF2, 0.33 (37%) in r²SCAN+rVV10, 0.18 (21%) in optB88-vdW and 0.27 (30%) in RPBE. These are too few for a pass.", "A lower arrangement may exist. A fragment that is no step's reactant has seldom had such a start.", "Of 161 random states and tops on covered faces, a search twice as long from another seed found one lower by over 0.1 eV for 29 (18%), by 1.12 eV at most, and only a higher one for 25. It found one for 1 of the 2 that had none.", "In 14 random cases with no spin in the narrower cells, VASP's r²SCAN+rVV10 gave the saddles' heights over their two ends within 0.008 eV of this program's on average (1.0% of their mean size), and 0.04 eV at worst."], "search": "The learned potential PET-MAD relaxed 56 starts, and then 64 changes to the lowest. The starts brought the free molecule down onto the layer or into a hole in it, or took its poses from the clean face, so a lower form may lie behind a barrier. One more had DFT's state on the clean face, held while the spectators settled. Another learned potential relaxed the lowest again. DFT relaxed 7 of the proposed structures.", "reaction": "Ni(CO)4(g) → Ni(CO)4*", "its_energy_eV": {"covered": {"rev-vdW-DF2": -1.11, "r²SCAN+rVV10": -1.95, "optB88-vdW": -0.85, "RPBE": 1.53, "range": "3.48 eV, 256% of their mean size (1.10 eV without RPBE)", "signs": "differ, but only by RPBE's"}, "clean": {"rev-vdW-DF2": -1.73, "r²SCAN+rVV10": -2.12, "optB88-vdW": -1.66, "RPBE": -0.4}}, "rise_from_the_clean_face_eV": {"rev-vdW-DF2": 0.62, "r²SCAN+rVV10": 0.17, "optB88-vdW": 0.81, "RPBE": 1.93, "range": "1.76 eV, 199% of their mean size (0.64 eV without RPBE)", "signs": "agree"}, "in_rev-vdW-DF2": {"bonded": "Ni to 2 Al and 2 Ni; C to 1 Ni (×2)", "bonded_on_the_clean_face": "Ni to 2 Al and 2 Ni; C to 1 Ni (×2)", "bonds_to_the_slab_Å": {"Ni1–Ni(s)": [2.54, 2.55], "Ni1–Al(s)": [2.65, 2.95], "C4–Ni(s)": [1.79], "C6–Ni(s)": [1.81]}, "own_bonds_Å": {"Ni1–C2": 1.81, "C2–O3": 1.15, "Ni1–C4": 2.2, "C4–O5": 1.18, "Ni1–C6": 2.03, "C6–O7": 1.18, "Ni1–C8": 1.8, "C8–O9": 1.15}, "bader_charge_e": -0.94, "bader_charges_e": {"Ni1": 0.25, "C2": 0.96, "O3": -1.1, "C4": 0.69, "O5": -1.12, "C6": 0.72, "O7": -1.12, "C8": 0.9, "O9": -1.11}, "work_function_eV": {"the_layer_alone": 4.59, "with_it": 4.49}, "wavenumbers_cm-1": "67 69 85 95 109 114 127 129 137 154 235 278 291 349 362 392 404 415 417 433 448 478 511 1799 1803 1978 2018", "to_the_nearest_spectators_Å": ["C2–H(l) 2.17", "O7–H(l) 2.30", "O7–H(l) 2.38"], "structure_Å": "Ni1 0.00 0.00 1.70; C2 -0.92 0.76 3.07; O3 -1.36 1.07 4.08; C4 1.18 1.83 1.45; O5 1.56 2.38 2.43; C6 -1.36 -1.51 1.61; O7 -1.83 -1.99 2.58; C8 1.24 -0.89 2.65; O9 1.85 -1.39 3.49; Al(s) 1.39 -1.05 -0.30; Al(s) -1.79 1.17 -0.34; Ni(s) -1.16 -1.28 -0.17; Ni(s) 0.82 1.42 -0.25; H(l) -1.21 2.53 1.86; H(l) -4.11 -2.17 2.53; H(l) -2.84 -3.86 1.50"}, "run_times": ["a search for a fragment's layers with the learned potential PET-MAD (148 atoms): 3,799 s on 16 vCPUs (AMD EPYC).", "anneals by molecular dynamics, and relaxations with a learned potential, and not DFT (92 atoms): 138 s on one shared H100.", "relaxations with a learned potential, and not DFT, 2 runs (92 to 101 atoms): 2 to 4 s each on one shared H100.", "rev-vdW-DF2 relaxation of a slab in our DFT code, 12 runs (92 to 101 atoms): 86 to 778 s each on 16 vCPUs (AMD EPYC, Intel Xeon).", "rev-vdW-DF2 single point on a slab in our DFT code, with a search for lower electronic states, 4 runs (92 to 101 atoms): 41 to 629 s each on 16 vCPUs (AMD EPYC, Intel Xeon).", "a search for a fragment's poses with the learned potential PET-MAD (73 atoms): 738 s on 16 vCPUs (AMD EPYC).", "a search for a fragment's poses among spectators with the learned potential PET-MAD (101 atoms): 1,452 s on 16 vCPUs (Intel Xeon).", "a search for spectators' places around a held fragment with the learned potential PET-MAD (101 atoms): 107 s on 16 vCPUs (AMD EPYC).", "r²SCAN+rVV10 single point on a slab in our DFT code, with a search for lower electronic states, 2 runs (92 to 101 atoms): 189 to 350 s each on 16 vCPUs (AMD EPYC, Intel Xeon).", "optB88-vdW single point on a slab in our DFT code, with a search for lower electronic states, 2 runs (92 to 101 atoms): 42 to 46 s each on 16 vCPUs (AMD EPYC).", "RPBE single point on a slab in our DFT code, with a search for lower electronic states, 2 runs (92 to 101 atoms): 35 to 51 s each on 16 vCPUs (AMD EPYC, Intel Xeon).", "rev-vdW-DF2 force constants of an adsorbate by finite differences in our DFT code, 2 runs (101 atoms): 696 to 819 s each on 16 vCPUs (Intel Xeon)."]}